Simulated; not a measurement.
{"reaction": "[Co(C₂H₃O₂)(H₂O)₅]²⁺ + C₂H₃O₂⁻ ⇌ [Co(C₂H₃O₂)₂(H₂O)₄]⁺ + H₂O", "what": "Binding of C₂H₃O₂⁻, to give Co(III) with 2 × acetate, at a net charge of +1", "ligand": {"name": "acetate", "as_a_neutral_molecule": "C₂H₄O₂", "SMILES_without_its_movable_protons,_and_with_its_donors_numbered": "[O-:1]C(C)=[O:2]"}, "about": "An equilibrium in water at 25 °C and infinite dilution, of the sort that decides what wet etches, cleans and polishes dissolve and keep in solution. A complex here has one central atom, and is given in its lowest form found, with whatever number of bound waters that has. Ions and ligands are crossed to fill series, so many of these species would really precipitate, polymerise or react further, or form too slowly to be seen, and none of that is considered.", "series": ["Binding of C₂H₃O₂⁻, to give M(III) with 2 × acetate, at a net charge of +1", "Binding of L, with a charge of −1, to give Co(III) with 2 × L, at a net charge of +1", "Binding of C₂H₃O₂⁻, to give Co(III) with n × acetate, at a net charge of +3 − n"], "method": {"solvent": "There are two models of the water, both inside a continuum. The fuller one gives each solute 12 explicit outer waters, beyond any that are bound to its centre. The other has no outer waters. The continuum has no hydrogen bonds, and hydrates small or highly charged ions too weakly, so without outer waters a reaction that neutralises charge is often too favourable by many powers of ten.", "structures": "The learned potential OrbMol-v2, with a cheap continuum and corrections from DFT, searched the number of bound waters, the donors, the protons' places, the shape and the conformation. The lowest forms were then relaxed in B3LYP-D4 by PySCF, in C-PCM water with SMD's radii, with def2-SVP on H to F, def2-TZVP on heavier atoms (less the main groups' f functions), and diffuse functions on N, chalcogens and halogens. They were ranked by their free energy in ωB97M-V, the main method, less 8 kJ/mol for each bound water, which is our estimate of its gain from outer waters. The lowest was given outer waters, as were any close second and any likely form with one or two more bound waters, which may last only among outer ones. The lowest of those was then taken, by that method and the potential's vibrations, or by DFT's own where those were in doubt. It's used in every method. The model with no outer waters uses the form from which that cluster was begun, which needn't be its own lowest. Except under its clusters, a species is described below as it is with no outer waters.", "outer_waters": "The learned potential searched about 250 arrangements of the outer waters on that form, and B3LYP-D4 relaxed the whole of the likeliest cluster in which the solute keeps its protons and ligands. Its vibrations are from one-sided differences of DFT's forces, less the potential's estimate of their anharmonic error. A solute X has the chemical potential of X(H₂O)₁₂, less that of (H₂O)₁₂ at a twelfth of the liquid's concentration. One minimum so stands for the liquid's many arrangements. Bound waters may come off as it relaxes, which leaves more than 12 outer ones, and those further ones are subtracted at water's own chemical potential. The solute's conformation isn't searched again among the waters, so it may keep an inner hydrogen bond that they would really open. A free ligand, or an ion with only water's ligands, usually has the mean of two or three independent searches. Any CCSD(T) value with outer waters is ωB97M-V's, plus what CCSD(T) changes in the reaction without them, in which each proton is for this counted as H₃O⁺ less H₂O. There is none if a species has another form among the waters.", "free_energies": "All methods share the terms for nuclear motion: a rigid rotor with B3LYP-D4's unscaled harmonic vibrations, from differences of its forces, with Grimme's free-rotor entropy for modes under about 100 cm⁻¹. Small imaginary wavenumbers, which waters' nearly free turns often give, count as real. The terms include the spin's multiplicity and the symmetry number, which for a complex and its clusters is that of its donors on the nearest ideal polyhedron, halved if it's chiral and its ligand isn't. A linear complex has the whole molecule's, if that is larger. Other forms, conformers and orbital degeneracy aren't counted. Solutes are at 1 mol/L, and water is the pure liquid.", "stand_ins": "So it searched again, with a closed-shell element standing in for the centre, for the forms of [Co(C₂H₃O₂)(H₂O)₅]²⁺, and for the forms of [Co(C₂H₃O₂)₂(H₂O)₄]⁺. DFT relaxed both results with the real element, and the second was taken if it was clearly lower or a new form.", "energies": "Final energies are single points by PySCF, in the def2-TZVPD basis with density fitting, in SMD's continuum of water at 25 °C, with SMD18's radii for Br and I and at least 2 Å for each metal. Elements past Kr have def2's scalar-relativistic core potentials, and there is no other relativity, no spin–orbit coupling and no counterpoise correction. The second continuum is C-PCM, with 1.2 times the van der Waals radii (1.32 Å for H, and at least 2.4 Å for metals) and no surface tensions. The values in a vacuum are on the same structures. There most ions with two or more negative charges don't bind their last electrons, which only the basis holds in. CCSD(T) is a composite estimate of its basis limit in a vacuum, with ωB97M-V's solvation energy added: Hartree–Fock in quadruple zeta, MP2's correlation extrapolated from triple and quadruple zeta (both by PySCF), and Psi4's DLPNO-CCSD(T) less its local MP2 in triple zeta, with its normal cut-offs, but for a tight one on pairs and looser ones on triples. The bases are jun-cc-pV(n+d)Z for H, B to F and Al to Cl, cc-pwCVnZ for the d block, and aug-cc-pwCVnZ less its highest diffuse shell for the heavier p block, with core potentials from Cu on. The d block's outer cores and the heavier p block's d shells are correlated, and other cores are frozen. On 14 small reactions of ours, the local approximation was 0.014 eV (0.6% of their mean size) from canonical CCSD(T) on average, and at most 0.04 eV (3%), and bound every complex a little too weakly.", "water": "With outer waters, a water molecule's chemical potential is the step from (H₂O)₁₂ to (H₂O)₁₃, by the means of about 16 searches of each. Without them, it's that of one molecule in the continuum, at 55.34 mol/L.", "properties": "Charges, spins and Wiberg's bond orders are of ωB97M-V's orbitals in SMD, in intrinsic atomic orbitals that are built on the free atoms' Hartree–Fock orbitals. The frontier levels are that calculation's too, where the lowest empty one is often a diffuse state, and the dipole is about the centre of mass.", "tests": "Of 464 species that were searched again with twice the starts, 13 came out over 14 kJ/mol lower with outer waters, which is 2.5 powers of ten in a constant, and 13 as much higher. The largest fall was 25 kJ/mol. Of 925 searches of outer waters on ions that had several, 1 ended over 25 kJ/mol above their middle one, or the lower of two. Such a stray is left out, but wouldn't be noticed in a complex with a ligand, which nearly always has only one. In 189 reactions with no outer waters, ωB97M-V/def2-QZVPPD was 2.9 kJ/mol from the main method on average (4.2% of their free energies' mean size). In 189 reactions with no outer waters, ωB97M-V by Psi4 was 0.9 kJ/mol from the main method on average (1.3% of their free energies' mean size).", "runs": "The runs below include those on rival forms, whose warnings needn't apply to the forms that are used."}, "results": [{"model": "with 12 outer waters", "equation": "[Co(C₂H₃O₂)(H₂O)₅]²⁺ + C₂H₃O₂⁻ ⇌ [Co(C₂H₃O₂)₂(H₂O)₄]⁺ + H₂O", "known_error": "Against 553 binding constants that were measured, or follow from measured constants, ωB97M-V's values with 12 outer waters were 2.5 powers of ten off on average (50% of their mean size), with a mean error of +1.8. The other methods' average misses were: PBE0-D3(BJ) 3.3, r²SCAN-D4 2.9, CCSD(T) 2.5 (on 131). Between like-charged cases that differ only in the ion or the ligand, the 2741 changes were off by 67% of their measured mean size, and 92% of the 1754 of a power of ten or more had the right sign. Within one oxidation state, the 2708 changes were off by 67% of their measured mean size, and 92% of the 1736 of a power of ten or more had the right sign. The check of ωB97M-V, whose marks were 2 powers of ten, 50% and 85%, was missed. For the 270 with a ligand that we class, like this one, as binding by one donor, the mean error was +0.3, with a standard deviation of 1.9. For the 137 with this case's charges, the mean error was +1.3, with a standard deviation of 2.0. For the 2 with this ion, the mean error was +4.0. For the 17 with this ligand, the mean error was +0.6, with a standard deviation of 1.3.", "scatter": "Independent searches of one solute's outer waters scatter by about 6 kJ/mol, which here is a standard deviation of about 1.5 in the value.", "log₁₀ K of binding": {"ωB97M-V": 4.4, "PBE0-D3(BJ)": 5.8, "r²SCAN-D4": 5.3, "CCSD(T)": 4.2}, "agreement": "The 4 methods agree in sign, and span 1.6, or 36% of ωB97M-V's value. They share the structures and the model of the water, whose errors aren't in that spread."}, {"model": "with no outer waters", "equation": "[Co(C₂H₃O₂)(H₂O)₅]²⁺ + C₂H₃O₂⁻ ⇌ [Co(C₂H₃O₂)₂(H₂O)₄]⁺ + H₂O", "known_error": "Against 553 binding constants that were measured, or follow from measured constants, ωB97M-V's values with no outer waters were 9.3 powers of ten off on average (185% of their mean size), with a mean error of +9.3. The other methods' average misses were: PBE0-D3(BJ) 10.0, r²SCAN-D4 10.1, LC-ωPBE-D3(BJ) 10.4, CCSD(T) 9.1 (on 188). Between like-charged cases that differ only in the ion or the ligand, the 2741 changes were off by 121% of their measured mean size, and 93% of the 1754 of a power of ten or more had the right sign. Within one oxidation state, the 2708 changes were off by 120% of their measured mean size, and 93% of the 1736 of a power of ten or more had the right sign. The check of ωB97M-V, whose marks were 2 powers of ten, 50% and 85%, was missed. For the 270 with a ligand that we class, like this one, as binding by one donor, the mean error was +6.9, with a standard deviation of 5.1. For the 137 with this case's charges, the mean error was +7.7, with a standard deviation of 4.2. For the 2 with this ion, the mean error was +27.5. For the 17 with this ligand, the mean error was +5.8, with a standard deviation of 2.4.", "log₁₀ K of binding": {"ωB97M-V": 13.6, "PBE0-D3(BJ)": 14.5, "r²SCAN-D4": 15.6, "LC-ωPBE-D3(BJ)": 13.8, "CCSD(T)": 13.3}, "agreement": "The 5 methods agree in sign, and span 2.3, or 17% of ωB97M-V's value. They share the structures and the model of the water, whose errors aren't in that spread.", "in_another_continuum": {"ωB97M-V in C-PCM": 21.3}}], "free_energy's_parts_kJ_per_mol": {"ωB97M-V energy in a vacuum": -1014.0, "ωB97M-V SMD solvation": 919.8, "B3LYP-D4 nuclear motion, with spin and symmetry": 16.7, "total with no outer waters": -77.6, "ωB97M-V change to the model with outer waters": 52.3, "total with 12 outer waters": -25.3}, "species": [{"species": "[Co(C₂H₃O₂)(H₂O)₅]²⁺", "spin": "singlet", "spins_tried": ["singlet", "quintet"], "coordination_number": 6, "shape": "octahedral", "opposite_each_other": ["H₂O and H₂O", "H₂O and H₂O", "H₂O and carboxyl O of C₂H₃O₂"], "bonds_to_the_centre": [{"donor": "carboxyl O of C₂H₃O₂", "B3LYP-D4_lengths_Å": [1.874], "ωB97M-V_bond_orders": [0.47]}, {"donor": "H₂O", "B3LYP-D4_lengths_Å": [1.901, 1.918, 1.921, 1.932, 1.947], "ωB97M-V_bond_orders": [0.41, 0.35, 0.35, 0.33, 0.3]}], "ωB97M-V_charges_e": {"Co": 1.5, "C₂H₃O₂": -0.5, "H₂O, on average": 0.2}, "most_positive_proton": {"on": "O", "ωB97M-V_charge_e": 0.455, "B3LYP-D4_bond_length_Å": 0.975}, "ωB97M-V_levels_eV": {"highest filled": -10.958, "lowest empty": -1.095}, "ωB97M-V_dipole_D": 14.52, "ωB97M-V_SMD_solvation_energy_kJ_per_mol": -965.4, "CCSD_T1_diagnostic": 0.0272, "B3LYP-D4_zero_point_energy_kJ_per_mol": 476.8, "symmetry_number": 4, "searched": {"relaxations by the learned potential": 528, "constitutions ranked by DFT": 32, "forms that DFT began to relax": 27}, "other_forms": [{"form": "[Co(C₂H₃O₂)(H₂O)₄]²⁺", "spin": "singlet", "shape": "octahedral", "donors": {"carboxyl O of C₂H₃O₂": 2, "H₂O": 4}, "free_energy_above_it_with_no_outer_waters_kJ_per_mol": {"ωB97M-V": 8.8, "PBE0-D3(BJ)": 11.5, "r²SCAN-D4": 11.7, "LC-ωPBE-D3(BJ)": 6.3}}, {"form": "[Co(C₂H₄O₂)(OH)(H₂O)₄]²⁺", "spin": "quintet", "shape": "octahedral", "donors": {"carboxyl O of C₂H₄O₂": 1, "H₂O": 4, "OH": 1}, "the_ligands'_movable_protons_are_on": {"carboxyl O": 1}, "free_energy_above_it_with_no_outer_waters_kJ_per_mol": {"ωB97M-V": 38.4, "PBE0-D3(BJ)": 6.7, "r²SCAN-D4": 38.1, "LC-ωPBE-D3(BJ)": 35.7}}], "its_clusters_with_outer_waters": [{"hydrogen_bonds_given_to_the_outer_waters": 9, "hydrogen_bonds_taken_from_them": 2, "ωB97M-V_charge_on_them_e": 0.71, "B3LYP-D4_bonds_to_the_centre_Å": {"carboxyl O of C₂H₃O₂": [1.899], "H₂O": [1.905, 1.925, 1.927, 1.931, 1.943]}, "ωB97M-V_chemical_potential_less_that_with_no_outer_waters_kJ_per_mol": -63.1}]}, {"species": "C₂H₃O₂⁻", "spin": "singlet", "ωB97M-V_most_negative_donor's_charge_e": -0.8, "ωB97M-V_levels_eV": {"highest filled": -9.431, "lowest empty": 1.207}, "ωB97M-V_dipole_D": 5.56, "ωB97M-V_SMD_solvation_energy_kJ_per_mol": -301.2, "CCSD_T1_diagnostic": 0.0168, "B3LYP-D4_zero_point_energy_kJ_per_mol": 126.5, "symmetry_number": 1, "searched": {"relaxations by the learned potential": 132, "constitutions ranked by DFT": 1, "forms that DFT began to relax": 1}, "its_clusters_with_outer_waters": [{"hydrogen_bonds_given_to_the_outer_waters": 0, "hydrogen_bonds_taken_from_them": 5, "ωB97M-V_charge_on_them_e": -0.38, "ωB97M-V_chemical_potential_less_that_with_no_outer_waters_kJ_per_mol": -10.3}, {"hydrogen_bonds_given_to_the_outer_waters": 0, "hydrogen_bonds_taken_from_them": 6, "ωB97M-V_charge_on_them_e": -0.39, "ωB97M-V_chemical_potential_less_that_with_no_outer_waters_kJ_per_mol": -15.6}, {"hydrogen_bonds_given_to_the_outer_waters": 0, "hydrogen_bonds_taken_from_them": 5, "ωB97M-V_charge_on_them_e": -0.39, "ωB97M-V_chemical_potential_less_that_with_no_outer_waters_kJ_per_mol": -14.6}]}, {"species": "[Co(C₂H₃O₂)₂(H₂O)₄]⁺", "spin": "singlet", "spins_tried": ["singlet", "quintet"], "coordination_number": 6, "shape": "octahedral", "opposite_each_other": ["H₂O and H₂O", "H₂O and carboxyl O of C₂H₃O₂", "H₂O and carboxyl O of C₂H₃O₂"], "bonds_to_the_centre": [{"donor": "carboxyl O of C₂H₃O₂", "B3LYP-D4_lengths_Å": [1.886, 1.897], "ωB97M-V_bond_orders": [0.44, 0.41]}, {"donor": "H₂O", "B3LYP-D4_lengths_Å": [1.905, 1.929, 1.943, 1.957], "ωB97M-V_bond_orders": [0.39, 0.34, 0.31, 0.29]}], "ωB97M-V_charges_e": {"Co": 1.48, "C₂H₃O₂, on average": -0.54, "H₂O, on average": 0.15}, "most_positive_proton": {"on": "O", "ωB97M-V_charge_e": 0.449, "B3LYP-D4_bond_length_Å": 0.974}, "ωB97M-V_levels_eV": {"highest filled": -10.752, "lowest empty": -0.648}, "ωB97M-V_dipole_D": 5.5, "ωB97M-V_SMD_solvation_energy_kJ_per_mol": -316.0, "CCSD_T1_diagnostic": 0.0249, "B3LYP-D4_zero_point_energy_kJ_per_mol": 541.2, "symmetry_number": 2, "searched": {"relaxations by the learned potential": 660, "constitutions ranked by DFT": 66, "forms that DFT began to relax": 27}, "other_forms": [{"form": "[Co(C₂H₃O₂)₂(H₂O)₃]⁺", "spin": "singlet", "shape": "octahedral", "donors": {"carboxyl O of C₂H₃O₂": 3, "H₂O": 3}, "free_energy_above_it_with_no_outer_waters_kJ_per_mol": {"ωB97M-V": 4.2, "PBE0-D3(BJ)": 7.1, "r²SCAN-D4": 7.2, "LC-ωPBE-D3(BJ)": 2.0}}, {"form": "[Co(C₂H₃O₂)(C₂H₄O₂)(OH)(H₂O)₃]⁺", "spin": "quintet", "shape": "octahedral", "donors": {"carboxyl O of C₂H₃O₂": 1, "carboxyl O of C₂H₄O₂": 1, "OH": 1, "H₂O": 3}, "the_ligands'_movable_protons_are_on": {"carboxyl O": 1}, "free_energy_above_it_with_no_outer_waters_kJ_per_mol": {"ωB97M-V": 39.5, "PBE0-D3(BJ)": 7.1, "r²SCAN-D4": 41.9, "LC-ωPBE-D3(BJ)": 37.1}}], "B3LYP-D4_harmonic_wavenumbers_cm⁻¹": "26 42 46 53 70 86 96 130 158 175 199 209 222 230 236 253 286 316 326 333 342 427 441 467 486 508 523 567 573 618 621 643 655 703 707 758 790 821 886 950 952 1025 1027 1043 1045 1141 1174 1342 1346 1392 1396 1410 1414 1432 1441 1540 1544 1584 1589 1620 1626 2550 2698 3048 3049 3135 3135 3173 3173 3704 3706 3749 3752 3774 3778", "B3LYP-D4_atoms_Å": "Co 0.000 0.000 0.000; O 1.578 0.189 -1.036; C 2.798 0.048 -0.643; C 3.845 0.372 -1.675; O 3.123 -0.308 0.512; H 4.797 -0.109 -1.419; H 3.989 1.465 -1.679; H 3.512 0.071 -2.677; O 0.255 1.787 0.547; C -0.516 2.517 1.283; C -0.033 3.928 1.489; O -1.593 2.125 1.778; H 1.053 3.944 1.657; H -0.239 4.499 0.568; H -0.562 4.398 2.327; O -0.169 -1.838 -0.649; O -1.716 -0.209 0.856; O -0.935 0.580 -1.601; O 0.880 -0.660 1.555; H -1.699 -0.911 1.530; H -0.632 1.458 -1.895; H 0.716 -0.088 2.325; H 0.079 -2.488 0.034; H -1.894 0.666 -1.448; H 0.444 -1.994 -1.390; H 1.878 -0.556 1.307; H -1.839 0.683 1.347", "its_clusters_with_outer_waters": [{"hydrogen_bonds_given_to_the_outer_waters": 6, "hydrogen_bonds_taken_from_them": 5, "ωB97M-V_charge_on_them_e": 0.39, "B3LYP-D4_bonds_to_the_centre_Å": {"carboxyl O of C₂H₃O₂": [1.907, 1.912], "H₂O": [1.904, 1.932, 1.933, 1.941]}, "ωB97M-V_chemical_potential_less_that_with_no_outer_waters_kJ_per_mol": -33.3}], "the_first_cluster's_B3LYP-D4_atoms_Å": "Co 0.000 0.000 0.000; O 1.563 0.283 -1.055; C 2.719 0.680 -0.638; C 3.692 1.028 -1.737; O 3.033 0.794 0.564; H 4.717 1.077 -1.348; H 3.413 2.015 -2.141; H 3.624 0.301 -2.558; O 0.096 1.854 0.456; C -0.550 2.499 1.362; C -0.083 3.909 1.607; O -1.489 2.009 2.031; H 0.753 3.864 2.325; H 0.289 4.366 0.681; H -0.889 4.512 2.045; O -0.042 -1.851 -0.552; O -1.660 -0.300 0.945; O -0.964 0.418 -1.631; O 1.022 -0.488 1.531; H -1.633 -1.103 1.559; H -0.744 1.340 -1.939; H 0.616 -0.352 2.445; H 0.228 -2.509 0.154; H -1.947 0.357 -1.530; H 0.549 -2.000 -1.357; H 1.863 0.047 1.435; H -1.746 0.524 1.519; O -3.906 -3.829 2.290; H -4.728 -3.313 2.323; H -4.034 -4.541 2.937; O -1.584 -2.346 2.565; H -0.876 -2.920 2.187; H -2.414 -2.875 2.530; O 1.343 -2.061 -2.764; H 1.630 -1.133 -2.717; H 0.565 -2.073 -3.376; O -0.055 2.867 -2.210; H -0.699 3.583 -2.322; H 0.218 2.917 -1.274; O 0.400 -3.713 1.264; H 0.064 -4.579 0.899; H 1.270 -3.885 1.653; O -1.225 1.834 4.762; H -1.443 2.059 3.830; H -2.082 1.716 5.201; O -0.743 -5.918 0.272; H -1.637 -5.547 0.036; H -0.366 -6.227 -0.566; O -3.551 -0.138 -1.067; H -3.221 -0.184 -0.145; H -4.318 0.454 -1.060; O -2.414 -2.607 -1.802; H -3.016 -1.846 -1.675; H -1.612 -2.350 -1.293; O 0.008 -0.511 3.941; H -0.691 -1.156 3.706; H -0.461 0.285 4.286; O -3.156 -4.797 -0.264; H -3.459 -4.446 0.601; H -2.954 -4.001 -0.811; O -0.996 -2.280 -4.188; H -1.592 -2.382 -3.408; H -1.285 -1.461 -4.618"}], "run_times": ["a search by a learned potential (OrbMol-v2, with a cheap continuum), with single points and forces by B3LYP-D4 in C-PCM water in PySCF, 2 runs (23 to 26 atoms): 567 to 1,392 s each on 8 vCPUs (AMD EPYC, Intel Xeon).", "relaxation of the likeliest forms by B3LYP-D4 in C-PCM water, in PySCF, 5 runs (23 to 27 atoms): 1,239 to 2,165 s each on 8 vCPUs (AMD EPYC).", "a search by a learned potential (OrbMol-v2, with a cheap continuum and a closed-shell stand-in for the centre), with single points and forces by B3LYP-D4 in C-PCM water in PySCF (23 atoms): 1,026 s on 8 vCPUs (AMD EPYC).", "a search by a learned potential (OrbMol-v2, with a cheap continuum), with single points by B3LYP-D4 in C-PCM water in PySCF, 2 runs (3 to 7 atoms): 18 to 34 s each on 8 vCPUs (AMD EPYC, Intel Xeon).", "relaxation of the likeliest forms by B3LYP-D4 in C-PCM water, in PySCF, 2 runs (3 to 7 atoms): 17 to 29 s each on 4 vCPUs (AMD EPYC).", "vibrations by B3LYP-D4 in C-PCM water, in PySCF, 2 runs (3 to 7 atoms): 5 to 31 s each on 4 vCPUs (AMD EPYC).", "def2-TZVPD single points in PySCF, in four functionals in SMD water, and in ωB97M-V also in C-PCM and a vacuum, 13 runs (3 to 24 atoms): 11 to 1,718 s each on 4 vCPUs (AMD EPYC, Intel Xeon).", "vibrations by B3LYP-D4 in C-PCM water, in PySCF, 6 runs (20 to 27 atoms): 436 to 1,640 s each on 16 vCPUs (AMD EPYC, Intel Xeon).", "a search of outer waters by a learned potential (OrbMol-v2, with a cheap continuum), 5 runs (43 to 63 atoms): 577 to 1,298 s each on 32 vCPUs (AMD EPYC, Intel Xeon).", "relaxation with outer waters by B3LYP-D4 in C-PCM water, in PySCF, 4 runs (43 to 59 atoms): 378 to 2,001 s each on 16 vCPUs (AMD EPYC).", "vibrations with outer waters by B3LYP-D4 in C-PCM water, in PySCF, 9 runs (43 to 63 atoms): 1,061 to 4,784 s each on 32 vCPUs (AMD EPYC, Intel Xeon).", "def2-TZVPD single points in PySCF, in three functionals in SMD water, 2 runs (59 to 63 atoms): 902 to 3,079 s each on 32 vCPUs (AMD EPYC, Intel Xeon).", "def2-TZVPD single points in PySCF, in three functionals in SMD water, 3 runs (43 atoms): 897 to 1,159 s each on 8 vCPUs (AMD EPYC).", "a search by a learned potential (OrbMol-v2, with a cheap continuum), with single points and forces by B3LYP-D4 in C-PCM water in PySCF, 2 runs (27 atoms): 646 to 2,026 s each on 16 vCPUs (AMD EPYC).", "a search by a learned potential (OrbMol-v2, with a cheap continuum and a closed-shell stand-in for the centre), with single points and forces by B3LYP-D4 in C-PCM water in PySCF (27 atoms): 1,283 s on 16 vCPUs (AMD EPYC).", "relaxation of the likeliest forms by B3LYP-D4 in C-PCM water, in PySCF (27 atoms): 2,123 s on 16 vCPUs (AMD EPYC).", "def2-TZVPD single points in PySCF, in four functionals in SMD water, and in ωB97M-V also in C-PCM and a vacuum, 5 runs (27 atoms): 720 to 1,191 s each on 8 vCPUs (AMD EPYC, Intel Xeon).", "relaxation with outer waters by B3LYP-D4 in C-PCM water, in PySCF (63 atoms): 1,200 s on 32 vCPUs (AMD EPYC)."]}